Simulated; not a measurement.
{"formula": "GaP", "space_group": "P6_3mc", "property": "point defect", "of": {"defect": "Ga on P's site"}, "method": {"name": "HSE06 supercell at one k-point, with the atoms held where r²SCAN left them after a search in PBEsol, and corrected for its size", "program": "VASP 6.6.1, with our DFT code for the band gap and the permittivities, and pydefect 0.10.1 for the correction", "known_error": "This sort of defect wasn't checked systematically, but donors' levels deeper than 0.1 eV were 0.3 eV from measured ones on average, and anion vacancies' 0.5 eV."}, "notes": ["Charges from +4 to −2 were calculated, in a supercell of 48 atoms whose images lie 10.0 Å apart. There, at one mean-value k-point, away from Γ, VASP relaxed 21 defect structures with PBEsol, and then, with r²SCAN, the best at each charge that the defect held. A relaxation stops, often at its first step in the second functional, once it is predicted to gain under 4 meV more in the first or 8 meV in the second, and that gain is counted. One that runs out of steps may have up to 50 meV left. The size correction (after Kumagai and Oba) uses a static permittivity of 10.9 to 11.6 by axis.", "VASP then ran HSE06 on six of the defect's structures and on the perfect cell, with the atoms held. Those are the states that were stable in r²SCAN or might become so, and the hybrid hasn't tested any other charge. The valence-band top is the perfect cell's highest level, moved by r²SCAN's step from its k-point to the true top, and the gap of 2.2 eV is HSE06's by our DFT code.", "Only the nearest neighbours are listed, so longer bonds may be left out.", "The remaining notes are on the crystal's structure and ground state.", "The gap in r²SCAN is typically 20 to 30% too narrow, by our tests."], "structure": {"cell": {"a": 3.844, "c": 6.334}, "sites": [["Ga", "2b", "1/3", "2/3", 0], ["P", "2b", "1/3", "2/3", 0.3739]], "relaxed_in": "r²SCAN", "starting_structure": "a calculated one from the Open Quantum Materials Database"}, "values": {"host_band_gap_eV": 2.17, "stable_charges": [1, 0, -1, -2], "transition_levels": [{"charges": "+1/0", "above_valence_band_eV": 0.32, "below_conduction_band_eV": 1.85}, {"charges": "0/-1", "above_valence_band_eV": 0.75, "below_conduction_band_eV": 1.42}, {"charges": "-1/-2", "above_valence_band_eV": 1.23, "below_conduction_band_eV": 0.94}]}, "ground_state": {"method": "r²SCAN", "program": "our DFT code", "energy_above_hull_meV_per_atom": 10, "magnetic_order": "none"}, "notes_on_the_results": {"notes": ["As the Fermi level rises through the gap, the defect's charge goes from +1 to 0, then −1, then −2. (+1/0) lies 0.32 eV above the valence-band top and 1.85 eV below the conduction-band bottom. (0/−1) lies 0.75 eV above the valence-band top and 1.42 eV below the conduction-band bottom. (−1/−2) lies 1.23 eV above the valence-band top and 0.94 eV below the conduction-band bottom.", "Counting from the valence-band top, the study from r²SCAN's energies, in the same gap, has (+1/0) at 0.32 eV; (0/−1) at 0.70 eV; (−1/−2) at 1.19 eV.", "At a charge of −2, it has 4 Ga at 2.33 Å, where P had 4 Ga at 2.36 Å. At a charge of −1, with one unpaired electron and 51% of the atoms' spin on two Ga, it has 4 Ga at 2.35 to 2.47 Å, where P had 4 Ga at 2.36 Å. At a charge of 0, it has 4 Ga at 2.35 to 2.64 Å, where P had 4 Ga at 2.36 Å. At a charge of +1, with one unpaired electron and 58% of the atoms' spin on three Ga, it has 4 Ga at 2.41 to 2.68 Å, where P had 4 Ga at 2.36 Å.", "The remaining notes are on the crystal's structure and ground state.", "The crystal lies 10 meV per atom above another structure of this formula, a measured one (COD 9008846) in space group F-43m."]}, "run_times": {"this_property": ["Our DFT code, r²SCAN single point (4 atoms, 144 k-points): 5 s on 4 vCPUs (Intel Xeon Platinum 8375C).", "Our DFT code, HSE06 single point with band energies (4 atoms, 144 k-points, bands at 2 k-points): 13 s on 16 vCPUs (AMD EPYC).", "Our DFT code, r²SCAN single point with band energies (4 atoms, 320 k-points, bands at 4 k-points): 5 s on 4 vCPUs (AMD EPYC).", "Our DFT code, r²SCAN DFPT Γ-point phonons, permittivity and Born charges with their ground state (4 atoms, 245 k-points, 600-point k-mesh for the density and further k-points of its own for the field's response): 34 s on 4 vCPUs (AMD EPYC).", "pydefect, finite-size charge corrections, 33 runs: 2 to 4 s each on 4 vCPUs, summing to 82 s.", "Its runs, timed or not, include those on the perfect crystal, and the semilocal search for the defect's structures."]}}